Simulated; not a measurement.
{"formula": "Ba(N3)Br", "space_group": "P2_1/m", "property": "relaxed structure and formation energy", "method": {"name": "r²SCAN", "program": "dft", "known_error": "On compounds other than oxides and halides in our tests, it missed measured formation enthalpies by 0.06 eV per atom and volumes by 1.6% on average. Its competing phases and elements may have used any of our builds. Put on one zero, their energies agreed within 0.13 meV per atom in nine of ten, but about one magnetic run in fifty ended in another state."}, "notes": ["A learned potential took the relaxation's first steps, and DFT finished it. No distortion of lower symmetry was looked for, except any that an order of spins or orbitals brings, so the crystal may be unstable against one.", "The hull is built from a list of measured and predicted phases of these elements, in the same method. Most of those were relaxed by a learned potential and then loosely by DFT, which in a few left the potential's cell as it was.", "A label such as N1 counts that element's sites, in the structure's order.", "The formation energy is relative to bcc Ba, N₂ molecules and solid Br₂.", "Our list of phases has no other structure of this formula, so none was compared.", "r²SCAN makes azides too stable beside N₂. In our tests without dispersion, 11 metal azides all came out below their measured formation enthalpies (Gray and Waddington, 1956, Proc. R. Soc. Lond. A 235, 106), by 0.5 to 1.1 eV for each N₃ group. So an azide can seem stable though the real one would release energy by giving off N₂.", "The gap in r²SCAN is typically 20 to 30% too narrow, by our tests."], "values": {"formation_energy_eV_per_atom": -0.944, "energy_above_hull_meV_per_atom": 30, "cohesive_energy_eV_per_atom": 4.49, "band_gap_eV": 4.44, "gap_is_direct": false, "least_direct_gap_eV": 4.46, "density_g_per_cm3": 4.15, "volume_Å3_per_atom": 20.77, "magnetic_order": "none", "dimensions_of_bonding": 3, "is_polar": false, "nearest_neighbours_Å": {"N–N": 1.17, "Ba–N": 2.95, "Ba–Br": 3.24}, "neighbours": {"Ba": "5 N (1 at 2.95, 2 at 2.99 and 2 at 3.01 Å) and 4 Br (1 at 3.24, 1 at 3.26 and 2 at 3.33 Å) [1 more N at 3.38 Å]", "N1": "1 N at 1.18 Å and 3 Ba (1 at 2.95 and 2 at 3.01 Å)", "N2": "2 N at 1.17 and 1.18 Å (179° apart)", "N3": "1 N at 1.17 Å and 2 Ba at 2.99 Å", "Br": "4 Ba (1 at 3.24, 1 at 3.26 and 2 at 3.33 Å)"}, "lowest_mixture_of_other_formulas": [{"formula": "N2", "space_group": "Pa-3", "share_of_atoms": 0.4, "formation_energy_eV_per_atom": -0.016, "structure_is_from": "the Materials Project"}, {"formula": "BaBr2", "space_group": "Pnma", "share_of_atoms": 0.3, "formation_energy_eV_per_atom": -2.547, "structure_is_from": "the Materials Project"}, {"formula": "BaN2", "space_group": "C2/c", "share_of_atoms": 0.3, "formation_energy_eV_per_atom": -0.68, "structure_is_from": "the Materials Project"}], "energy_above_that_mixture_meV_per_atom": 30}, "structure": {"cell": {"a": 5.712, "b": 4.57, "c": 8.107, "beta": 101}, "sites": [["Ba", "2e", 0.1812, 0.25, 0.2503], ["N", "2e", 0.1438, 0.25, 0.8825], ["N", "2e", 0.3472, 0.25, 0.8713], ["N", "2e", 0.5482, 0.25, 0.8618], ["Br", "2e", 0.7361, 0.25, 0.4457]], "relaxed_in": "r²SCAN", "before_relaxation": {"source": "a calculated one, made by putting other elements into a structure from the Materials Project or the Crystallography Open Database and relaxing it with the learned potential PET-OMat", "space_group": "P2_1/m", "cell": {"a": 5.778, "b": 4.673, "c": 8.224, "beta": 101.4}, "sites": [["Ba", "2e", 0.1838, 0.25, 0.2529], ["N", "2e", 0.1427, 0.25, 0.8845], ["N", "2e", 0.3435, 0.25, 0.8679], ["N", "2e", 0.5426, 0.25, 0.8543], ["Br", "2e", 0.7385, 0.25, 0.4499]]}}, "notes_on_the_results": {"notes": ["Through its 5 N and 4 Br, Ba shares faces with 2 Ba, edges with 6 Ba, and corners with 2 Ba.", "The relaxed crystal is itself among the listed phases, one built by analogy with a form of BaN₃Cl.", "No moments survive from a start with parallel spins.", "The band gap is indirect, from Γ to the zone-boundary point k = (0, 0, 0.5). The least direct gap lies at the zone-boundary point k = (0, 0, 0.5). Here k is in the reciprocal axes of the conventional cell."]}, "run_times": {"relaxation_and_ground_state": ["r²SCAN single point, 2 runs (10 atoms): 8 s (200 k-points) and 9 s (48 k-points, spin-polarised) on 4 vCPUs (Intel Xeon).", "r²SCAN relaxation (10 atoms, 48 k-points, 7 steps): 9 s on 4 vCPUs (Intel Xeon).", "r²SCAN single point with band energies (10 atoms, 48 k-points, bands at 120 k-points): 6 s on 16 vCPUs (Intel Xeon).", "r²SCAN single point with band energies, 2 runs (10 atoms, 48 k-points): 8 s (bands at 15 k-points) and 10 s (bands at 27 k-points) on 4 vCPUs (Intel Xeon).", "Together these used 4.5 vCPU-minutes."]}}